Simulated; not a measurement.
{"formula": "LaIr2Al3", "space_group": "P6/mmm", "property": "plasma frequency and Fermi velocity", "method": {"name": "r²SCAN", "program": "The DFT code and BoltzTraP2 26.3.1", "known_error": "In our tests on 28 metals, its plasma frequencies missed the measured ones by 13% in the median and were mostly too high, most of all in the magnets Fe and FeSn, at 1.7 and 2.6 times the measured."}, "notes": ["BoltzTraP2 interpolated the bands from 1037 irreducible k-points. The sums over the Fermi surface are at 300 K, without spin–orbit coupling. The plasma frequency is Drude's, unscreened. All electrons are taken to have one mean free path λ, which isn't calculated. Correlations that make electrons heavier are left out."], "structure": {"cell": {"a": 5.527, "c": 4.099}, "sites": [["La", "1a", 0, 0, 0], ["Ir", "2c", "1/3", "2/3", 0], ["Al", "3g", 0.5, 0, 0.5]], "relaxed_in": "r²SCAN", "starting_structure": "a calculated one from the Alexandria database"}, "values": {"plasma_frequency_eV": 4.76, "rms_fermi_velocity_1e5_m_per_s": 6.56, "resistivity_times_mean_free_path_1e-16_ohm_m2": 15.8, "lowest_plasma_frequency_eV": 3.09, "highest_plasma_frequency_eV": 6.99, "resistivity_times_mean_free_path_along_best_axis_1e-16_ohm_m2": 7.89, "resistivity_times_mean_free_path_along_worst_axis_1e-16_ohm_m2": 31.7}, "ground_state": {"method": "r²SCAN", "program": "dft", "energy_above_hull_meV_per_atom": 113, "magnetic_order": "none"}, "notes_on_the_results": {"notes": ["The plasma frequency is 3.09 eV in the ab plane and 6.99 along c, with a root mean square of 4.76. On their own k-mesh, these sums have 0.36 states per eV and atom at the Fermi level.", "The resistivity times λ is 31.7 × 10⁻¹⁶ Ω m² in the ab plane and 7.89 along c, with a harmonic mean of 15.8.", "The remaining notes are on the crystal's structure and ground state.", "Another structure of this formula, one from Alexandria in space group Cmcm, lies 101 meV per atom below the crystal."]}, "run_times": {"this_property": ["r²SCAN single point with band energies, 5 runs (6 atoms, 490 k-points): from 14 s (bands at 72 k-points) to 25 s (bands at 320 k-points) on 4 vCPUs (Intel Xeon), summing to 98 s.", "r²SCAN single point with band energies, 2 runs (6 atoms, 490 k-points): 3 s (bands at 396 k-points) and 9 s (bands at 1,037 k-points) on 16 vCPUs.", "BoltzTraP2, band interpolation and Boltzmann transport, 4 runs (6 atoms, 5 bands): from 5 s (72 irreducible k-points) to 13 s (1,037 irreducible k-points) on 4 vCPUs (AMD EPYC), summing to 32 s.", "Together these used 12 vCPU-minutes."]}}